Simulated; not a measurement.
{"series": "Guests in place of Ti at 0.2 and 4.2 Å in TiN(100)", "what_changes": "the guest", "about": "These values are gathered from the members' own records, and the series may have further members that aren't given here. A pair of members is compared in the methods that have both. The methods disagree on it if two put it in opposite orders, each by more than any stated margin, and it's otherwise too close to tell if one is within that margin. Signs are counted likewise. A percentage is null where the mean size is within the margin. Agreement between methods doesn't show that they're right.", "quantities": [{"quantity": "the formation energy at the inner site, in eV", "methods_and_checks": ["Plane-wave PAW DFT in VASP 6.6.1, with its usual datasets at 450 eV. rev-vdW-DF2 made the structures, from the proposals of the learned potential PET-MAD. RPBE, BEEF-vdW and r²SCAN+rVV10 are single points on those, with all lengths scaled to each one's own lattice. The face is an ideal one, in a small cell with no other defect, and energies are electronic unless they say otherwise. The outer site is that element's outermost, and the inner one the deepest that was calculated on the same sublattice, each with its depth under the face's outermost atoms. B, C, N, O, P, S, the halogens, Ga, As, In and Sb are counted from their hydrides less H2, H from H2, Mn from its free atom, and the rest from their solids. Our check against measurements, mostly quoted ones, had only lone atoms in pure metals, with no halogen and only two on a lattice site. It added the interstitials' zero-point energies. For the deepest H's energy against the enthalpy of solution in the bulk, in 14 cases (H), rev-vdW-DF2 was off by a mean 0.11 eV (24% of their mean size), and by 21% in the changes between them, which met our mark. The first figure is 42% in RPBE, 52% in BEEF-vdW and 23% in r²SCAN+rVV10. For the face's state against the deepest, beside the enthalpy of segregation, in 15 cases (C, S, Si and H), rev-vdW-DF2 was off by a mean 0.29 eV (23% of their mean size), and by 56% in the changes between them, which missed our mark. The first figure is 25% in RPBE, 25% in BEEF-vdW and 30% in r²SCAN+rVV10. Those on a lattice site were off by 0.70 eV (50%) and 0.75 eV (79%), against measurements that we had marked beforehand as weak."], "members": [{"member": "H", "note": "At 0.2 Å the guest lies 1.3 Å off the site, at the side of the vacancy, whose own cost these energies include. At 4.2 Å the guest lies 1.0 Å off the site, at the side of the vacancy, whose own cost these energies include. The state at 4.2 Å may be a magnet, as its test with spin gave no usable energy.", "rev-vdW-DF2": 3.97, "RPBE": 3.44, "BEEF-vdW": 3.6, "r²SCAN+rVV10": 3.79}, {"member": "B", "note": "At 0.2 Å the guest lies 0.8 Å off the site, beside or over the vacancy, rather than in it. At 4.2 Å the guest lies 0.9 Å off the site, beside or over the vacancy, rather than in it. The state at 0.2 Å may be a magnet, as its test with spin gave no usable energy. The state at 2.2 Å may be a magnet, as its test with spin gave no usable energy. The state at 4.2 Å may be a magnet, as its test with spin gave no usable energy.", "rev-vdW-DF2": 3.14, "RPBE": 2.99, "BEEF-vdW": 2.98, "r²SCAN+rVV10": 3.39}, {"member": "C", "note": "At 0.2 Å the guest lies 2.0 Å off the site, beside or over the vacancy, rather than in it. At 4.2 Å the guest lies 0.9 Å off the site, beside or over the vacancy, rather than in it. The state at 0.2 Å has one of the film's atoms 1.3 Å off its site, so its energy includes that rearrangement. The state at 2.2 Å isn't the lowest that was found. A structure with one of the film's atoms moved by over 1.5 Å lies 2.18 eV lower, in rev-vdW-DF2 on the structures' mesh, and such structures weren't sought for themselves. The state at 4.2 Å may be a magnet, as its test with spin gave no usable energy.", "rev-vdW-DF2": 8.34, "RPBE": 8.18, "BEEF-vdW": 8.02, "r²SCAN+rVV10": 8.94}, {"member": "N", "note": "At 0.2 Å the guest lies 1.2 Å off the site, beside or over the vacancy, rather than in it. At 4.2 Å the guest lies 1.3 Å off the site, beside or over the vacancy, rather than in it. The state at 0.2 Å isn't the lowest that was found. A structure with the guest over 2.4 Å from the site lies 1.47 eV lower, in rev-vdW-DF2 on the structures' mesh, and such structures weren't sought for themselves. The state at 4.2 Å may be a magnet, as its test with spin gave no usable energy.", "rev-vdW-DF2": 7.72, "RPBE": 7.5, "BEEF-vdW": 7.33, "r²SCAN+rVV10": 7.68}, {"member": "O", "note": "At 4.2 Å the guest lies 1.2 Å off the site, beside or over the vacancy, rather than in it. The state at 2.2 Å may be a magnet, as its test with spin gave no usable energy. The state at 4.2 Å may be a magnet, as its test with spin gave no usable energy.", "rev-vdW-DF2": 6.75, "RPBE": 6.49, "BEEF-vdW": 6.37, "r²SCAN+rVV10": 6.48}, {"member": "F", "note": "At 4.2 Å the guest lies 0.9 Å off the site, beside or over the vacancy, rather than in it. The state at 2.2 Å isn't the lowest that was found. A structure with one of the film's atoms moved by over 1.5 Å lies 0.69 eV lower, in rev-vdW-DF2 on the structures' mesh, and such structures weren't sought for themselves. The state at 4.2 Å may be a magnet, as its test with spin gave no usable energy.", "rev-vdW-DF2": 6.39, "RPBE": 6.17, "BEEF-vdW": 5.98, "r²SCAN+rVV10": 6.0}, {"member": "Al", "rev-vdW-DF2": 1.64, "RPBE": 1.58, "BEEF-vdW": 1.54, "r²SCAN+rVV10": 1.64}, {"member": "Si", "note": "The state at 2.2 Å may be a magnet, as its test with spin gave no usable energy. The state at 4.2 Å may be a magnet, as its test with spin gave no usable energy.", "rev-vdW-DF2": 3.86, "RPBE": 3.72, "BEEF-vdW": 3.76, "r²SCAN+rVV10": 4.12}, {"member": "P", "note": "At 0.2 Å the guest lies 1.6 Å off the site, beside or over the vacancy, rather than in it.", "rev-vdW-DF2": 5.68, "RPBE": 5.84, "BEEF-vdW": 5.62, "r²SCAN+rVV10": 6.27}, {"member": "S", "note": "At 0.2 Å the guest lies 1.6 Å off the site, beside or over the vacancy, rather than in it. The state at 0.2 Å may be a magnet, as its test with spin gave no usable energy. The state at 0.2 Å isn't the lowest that was found. A structure with the guest over 2.4 Å from the site lies 1.29 eV lower, in rev-vdW-DF2 on the structures' mesh, and such structures weren't sought for themselves. The state at 2.2 Å may be a magnet, as its test with spin gave no usable energy. The state at 2.2 Å isn't the lowest that was found. A structure with the guest over 2.4 Å from the site lies 5.03 eV lower, in rev-vdW-DF2 on the structures' mesh, and such structures weren't sought for themselves.", "rev-vdW-DF2": 7.61, "RPBE": 7.69, "BEEF-vdW": 7.41, "r²SCAN+rVV10": 7.79}, {"member": "Cl", "note": "The state at 2.2 Å isn't the lowest that was found. A structure with the guest over 2.4 Å from the site lies 7.74 eV lower, in rev-vdW-DF2 on the structures' mesh, and such structures weren't sought for themselves. The state at 4.2 Å may be a magnet, as its test with spin gave no usable energy.", "rev-vdW-DF2": 8.76, "RPBE": 8.9, "BEEF-vdW": 8.62, "r²SCAN+rVV10": 8.83}, {"member": "Mn"}, {"member": "Co", "note": "1 of DFT's relaxations failed, so a lower state may have been missed. ", "rev-vdW-DF2": 4.36, "RPBE": 3.99, "BEEF-vdW": 4.06, "r²SCAN+rVV10": 3.9}, {"member": "Ni", "note": "The state at 0.2 Å may be a magnet, as its test with spin gave no usable energy.", "rev-vdW-DF2": 4.53, "RPBE": 4.17, "BEEF-vdW": 4.29, "r²SCAN+rVV10": 4.5}, {"member": "Cu", "rev-vdW-DF2": 4.77, "RPBE": 4.43, "BEEF-vdW": 4.52, "r²SCAN+rVV10": 4.61}, {"member": "Zn", "note": "The state at 0.2 Å may be a magnet, as its test with spin gave no usable energy.", "rev-vdW-DF2": 4.23, "RPBE": 3.94, "BEEF-vdW": 3.99, "r²SCAN+rVV10": 3.99}, {"member": "Ga", "rev-vdW-DF2": 2.98, "RPBE": 3.11, "BEEF-vdW": 2.95, "r²SCAN+rVV10": 2.84}, {"member": "As", "note": "At 0.2 Å the guest lies 1.7 Å off the site, beside or over the vacancy, rather than in it. The state at 0.2 Å may be a magnet, as its test with spin gave no usable energy.", "rev-vdW-DF2": 5.99, "RPBE": 6.18, "BEEF-vdW": 5.91, "r²SCAN+rVV10": 6.67}, {"member": "Br", "note": "The state at 2.2 Å isn't the lowest that was found. A structure with one of the film's atoms moved by over 1.5 Å lies 2.32 eV lower, in rev-vdW-DF2 on the structures' mesh, and such structures weren't sought for themselves.", "rev-vdW-DF2": 9.84, "RPBE": 9.98, "BEEF-vdW": 9.73, "r²SCAN+rVV10": 10.08}, {"member": "Zr"}, {"member": "Nb", "note": "The state at 2.2 Å may be a magnet, as its test with spin gave no usable energy. The state at 4.2 Å may be a magnet, as its test with spin gave no usable energy.", "rev-vdW-DF2": 1.52, "RPBE": 1.43, "BEEF-vdW": 1.5, "r²SCAN+rVV10": 1.66}, {"member": "Mo", "note": "The state at 0.2 Å may be a magnet, as its test with spin gave no usable energy.", "rev-vdW-DF2": 3.16, "RPBE": 3.07, "BEEF-vdW": 3.12, "r²SCAN+rVV10": 3.39}, {"member": "Ru", "rev-vdW-DF2": 5.31, "RPBE": 5.09, "BEEF-vdW": 5.1, "r²SCAN+rVV10": 5.33}, {"member": "Rh", "rev-vdW-DF2": 5.79, "RPBE": 5.48, "BEEF-vdW": 5.55, "r²SCAN+rVV10": 5.82}, {"member": "Pd", "note": "The state at 2.2 Å may be a magnet, as its test with spin gave no usable energy.", "rev-vdW-DF2": 6.3, "RPBE": 5.91, "BEEF-vdW": 6.05, "r²SCAN+rVV10": 6.28}, {"member": "Ag", "note": "At 0.2 Å the guest lies 1.0 Å off the site, beside or over the vacancy, rather than in it. The state at 2.2 Å may be a magnet, as its test with spin gave no usable energy.", "rev-vdW-DF2": 6.91, "RPBE": 6.53, "BEEF-vdW": 6.66, "r²SCAN+rVV10": 6.8}, {"member": "In", "note": "At 0.2 Å the guest lies 1.5 Å off the site, beside or over the vacancy, rather than in it. The state at 0.2 Å may be a magnet, as its test with spin gave no usable energy.", "rev-vdW-DF2": 4.18, "RPBE": 4.28, "BEEF-vdW": 4.01, "r²SCAN+rVV10": 4.01}, {"member": "Sn", "note": "At 0.2 Å the guest lies 1.2 Å off the site, beside or over the vacancy, rather than in it.", "rev-vdW-DF2": 7.05, "RPBE": 6.8, "BEEF-vdW": 6.81, "r²SCAN+rVV10": 7.07}, {"member": "Sb", "note": "At 0.2 Å the guest lies 1.0 Å off the site, beside or over the vacancy, rather than in it. The state at 2.2 Å may be a magnet, as its test with spin gave no usable energy.", "rev-vdW-DF2": 6.74, "RPBE": 6.8, "BEEF-vdW": 6.53, "r²SCAN+rVV10": 7.17}, {"member": "I", "note": "The state at 2.2 Å may be a magnet, as its test with spin gave no usable energy. The state at 2.2 Å isn't the lowest that was found. A structure with the guest over 2.4 Å from the site lies 10.84 eV lower, in rev-vdW-DF2 on the structures' mesh, and such structures weren't sought for themselves.", "rev-vdW-DF2": 11.44, "RPBE": 11.58, "BEEF-vdW": 11.3, "r²SCAN+rVV10": 11.99}, {"member": "Hf"}, {"member": "Ta", "note": "The state at 4.2 Å may be a magnet, as its test with spin gave no usable energy.", "rev-vdW-DF2": 1.58, "RPBE": 1.5, "BEEF-vdW": 1.55, "r²SCAN+rVV10": 1.76}, {"member": "W", "rev-vdW-DF2": 3.56, "RPBE": 3.49, "BEEF-vdW": 3.56, "r²SCAN+rVV10": 3.94}, {"member": "Ir", "rev-vdW-DF2": 6.93, "RPBE": 6.64, "BEEF-vdW": 6.68, "r²SCAN+rVV10": 7.07}, {"member": "Pt", "note": "The state at 2.2 Å may be a magnet, as its test with spin gave no usable energy.", "rev-vdW-DF2": 7.55, "RPBE": 7.14, "BEEF-vdW": 7.27, "r²SCAN+rVV10": 7.67}]}, {"quantity": "the energy at the outer site over that at the inner, in eV", "methods_and_checks": ["Plane-wave PAW DFT in VASP 6.6.1, with its usual datasets at 450 eV. rev-vdW-DF2 made the structures, from the proposals of the learned potential PET-MAD. RPBE, BEEF-vdW and r²SCAN+rVV10 are single points on those, with all lengths scaled to each one's own lattice. The face is an ideal one, in a small cell with no other defect, and energies are electronic unless they say otherwise. The outer site is that element's outermost, and the inner one the deepest that was calculated on the same sublattice, each with its depth under the face's outermost atoms. B, C, N, O, P, S, the halogens, Ga, As, In and Sb are counted from their hydrides less H2, H from H2, Mn from its free atom, and the rest from their solids. Our check against measurements, mostly quoted ones, had only lone atoms in pure metals, with no halogen and only two on a lattice site. It added the interstitials' zero-point energies. For the deepest H's energy against the enthalpy of solution in the bulk, in 14 cases (H), rev-vdW-DF2 was off by a mean 0.11 eV (24% of their mean size), and by 21% in the changes between them, which met our mark. The first figure is 42% in RPBE, 52% in BEEF-vdW and 23% in r²SCAN+rVV10. For the face's state against the deepest, beside the enthalpy of segregation, in 15 cases (C, S, Si and H), rev-vdW-DF2 was off by a mean 0.29 eV (23% of their mean size), and by 56% in the changes between them, which missed our mark. The first figure is 25% in RPBE, 25% in BEEF-vdW and 30% in r²SCAN+rVV10. Those on a lattice site were off by 0.70 eV (50%) and 0.75 eV (79%), against measurements that we had marked beforehand as weak."], "members": [{"member": "H", "note": "At 0.2 Å the guest lies 1.3 Å off the site, at the side of the vacancy, whose own cost these energies include. At 4.2 Å the guest lies 1.0 Å off the site, at the side of the vacancy, whose own cost these energies include. The state at 4.2 Å may be a magnet, as its test with spin gave no usable energy.", "rev-vdW-DF2": -0.4, "r²SCAN+rVV10": -0.4}, {"member": "B", "note": "At 0.2 Å the guest lies 0.8 Å off the site, beside or over the vacancy, rather than in it. At 4.2 Å the guest lies 0.9 Å off the site, beside or over the vacancy, rather than in it. The state at 0.2 Å may be a magnet, as its test with spin gave no usable energy. The state at 2.2 Å may be a magnet, as its test with spin gave no usable energy. The state at 4.2 Å may be a magnet, as its test with spin gave no usable energy."}, {"member": "C", "note": "At 0.2 Å the guest lies 2.0 Å off the site, beside or over the vacancy, rather than in it. At 4.2 Å the guest lies 0.9 Å off the site, beside or over the vacancy, rather than in it. The state at 0.2 Å has one of the film's atoms 1.3 Å off its site, so its energy includes that rearrangement. The state at 2.2 Å isn't the lowest that was found. A structure with one of the film's atoms moved by over 1.5 Å lies 2.18 eV lower, in rev-vdW-DF2 on the structures' mesh, and such structures weren't sought for themselves. The state at 4.2 Å may be a magnet, as its test with spin gave no usable energy.", "rev-vdW-DF2": -1.81, "RPBE": -2.07, "BEEF-vdW": -2.03, "r²SCAN+rVV10": -2.39}, {"member": "N", "note": "At 0.2 Å the guest lies 1.2 Å off the site, beside or over the vacancy, rather than in it. At 4.2 Å the guest lies 1.3 Å off the site, beside or over the vacancy, rather than in it. The state at 0.2 Å isn't the lowest that was found. A structure with the guest over 2.4 Å from the site lies 1.47 eV lower, in rev-vdW-DF2 on the structures' mesh, and such structures weren't sought for themselves. The state at 4.2 Å may be a magnet, as its test with spin gave no usable energy.", "rev-vdW-DF2": -0.83, "RPBE": -0.82, "BEEF-vdW": -0.83, "r²SCAN+rVV10": -0.79}, {"member": "Al", "rev-vdW-DF2": 0.01, "RPBE": 0.09, "BEEF-vdW": 0.08, "r²SCAN+rVV10": 0.03}, {"member": "Si", "note": "The state at 2.2 Å may be a magnet, as its test with spin gave no usable energy. The state at 4.2 Å may be a magnet, as its test with spin gave no usable energy."}, {"member": "P", "note": "At 0.2 Å the guest lies 1.6 Å off the site, beside or over the vacancy, rather than in it.", "rev-vdW-DF2": -2.0, "RPBE": -2.15, "BEEF-vdW": -2.19, "r²SCAN+rVV10": -2.49}, {"member": "S", "note": "At 0.2 Å the guest lies 1.6 Å off the site, beside or over the vacancy, rather than in it. The state at 0.2 Å may be a magnet, as its test with spin gave no usable energy. The state at 0.2 Å isn't the lowest that was found. A structure with the guest over 2.4 Å from the site lies 1.29 eV lower, in rev-vdW-DF2 on the structures' mesh, and such structures weren't sought for themselves. The state at 2.2 Å may be a magnet, as its test with spin gave no usable energy. The state at 2.2 Å isn't the lowest that was found. A structure with the guest over 2.4 Å from the site lies 5.03 eV lower, in rev-vdW-DF2 on the structures' mesh, and such structures weren't sought for themselves.", "rev-vdW-DF2": -2.87, "RPBE": -2.91, "BEEF-vdW": -2.88, "r²SCAN+rVV10": -2.88}, {"member": "Mn"}, {"member": "Co", "note": "1 of DFT's relaxations failed, so a lower state may have been missed. "}, {"member": "Ni", "note": "The state at 0.2 Å may be a magnet, as its test with spin gave no usable energy.", "rev-vdW-DF2": -0.3, "RPBE": -0.3}, {"member": "Cu"}, {"member": "Zn", "note": "The state at 0.2 Å may be a magnet, as its test with spin gave no usable energy.", "RPBE": -0.52, "BEEF-vdW": -0.55}, {"member": "Ga", "rev-vdW-DF2": -0.63, "RPBE": -0.58, "BEEF-vdW": -0.6, "r²SCAN+rVV10": -0.51}, {"member": "As", "note": "At 0.2 Å the guest lies 1.7 Å off the site, beside or over the vacancy, rather than in it. The state at 0.2 Å may be a magnet, as its test with spin gave no usable energy.", "rev-vdW-DF2": -2.45, "RPBE": -2.59, "BEEF-vdW": -2.65, "r²SCAN+rVV10": -3.02}, {"member": "Zr", "rev-vdW-DF2": -0.58, "r²SCAN+rVV10": -0.64}, {"member": "Nb", "note": "The state at 2.2 Å may be a magnet, as its test with spin gave no usable energy. The state at 4.2 Å may be a magnet, as its test with spin gave no usable energy."}, {"member": "Mo", "note": "The state at 0.2 Å may be a magnet, as its test with spin gave no usable energy."}, {"member": "Ru", "rev-vdW-DF2": -0.62, "RPBE": -0.64, "BEEF-vdW": -0.62}, {"member": "Rh", "rev-vdW-DF2": -1.1, "RPBE": -1.1, "BEEF-vdW": -1.14, "r²SCAN+rVV10": -1.16}, {"member": "Pd", "note": "The state at 2.2 Å may be a magnet, as its test with spin gave no usable energy.", "rev-vdW-DF2": -1.52, "RPBE": -1.52, "BEEF-vdW": -1.59, "r²SCAN+rVV10": -1.56}, {"member": "Ag", "note": "At 0.2 Å the guest lies 1.0 Å off the site, beside or over the vacancy, rather than in it. The state at 2.2 Å may be a magnet, as its test with spin gave no usable energy.", "rev-vdW-DF2": -2.13, "RPBE": -2.21, "BEEF-vdW": -2.29, "r²SCAN+rVV10": -2.15}, {"member": "In", "note": "At 0.2 Å the guest lies 1.5 Å off the site, beside or over the vacancy, rather than in it. The state at 0.2 Å may be a magnet, as its test with spin gave no usable energy.", "rev-vdW-DF2": -2.9, "RPBE": -2.9, "BEEF-vdW": -3.01, "r²SCAN+rVV10": -2.79}, {"member": "Sn", "note": "At 0.2 Å the guest lies 1.2 Å off the site, beside or over the vacancy, rather than in it.", "rev-vdW-DF2": -3.67, "RPBE": -3.56, "BEEF-vdW": -3.65, "r²SCAN+rVV10": -3.63}, {"member": "Sb", "note": "At 0.2 Å the guest lies 1.0 Å off the site, beside or over the vacancy, rather than in it. The state at 2.2 Å may be a magnet, as its test with spin gave no usable energy.", "rev-vdW-DF2": -3.88, "RPBE": -3.62, "BEEF-vdW": -3.72, "r²SCAN+rVV10": -4.07}, {"member": "Hf", "rev-vdW-DF2": -0.45, "RPBE": -0.45}, {"member": "Ta", "note": "The state at 4.2 Å may be a magnet, as its test with spin gave no usable energy."}, {"member": "W"}, {"member": "Ir", "rev-vdW-DF2": -1.41, "RPBE": -1.46, "BEEF-vdW": -1.44, "r²SCAN+rVV10": -1.52}, {"member": "Pt", "note": "The state at 2.2 Å may be a magnet, as its test with spin gave no usable energy.", "rev-vdW-DF2": -2.09, "RPBE": -2.07, "BEEF-vdW": -2.11, "r²SCAN+rVV10": -2.21}]}]}